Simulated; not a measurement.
{"formula": "Ta2CS2", "space_group": "R-3m", "property": "plasma frequency and Fermi velocity", "method": {"name": "r²SCAN+rVV10", "program": "The DFT code and BoltzTraP2 26.3.1", "known_error": "In our tests on 28 metals, its plasma frequencies missed the measured ones by 13% in the median and were mostly too high, most of all in the magnets Fe and FeSn, at 1.7 and 2.6 times the measured."}, "notes": ["BoltzTraP2 interpolated the bands from 765 irreducible k-points. The sums over the Fermi surface are at 300 K, without spin–orbit coupling. The plasma frequency is Drude's, unscreened. All electrons are taken to have one mean free path λ, which isn't calculated. Correlations that make electrons heavier are left out."], "structure": {"cell": {"a": 3.276, "c": 25.737}, "sites": [["Ta", "6c", 0, 0, 0.3792], ["C", "3a", 0, 0, 0], ["S", "6c", 0, 0, 0.2251]], "relaxed_in": "r²SCAN+rVV10", "starting_structure": "a calculated one from the Materials Project"}, "values": {"plasma_frequency_eV": 4.19, "rms_fermi_velocity_1e5_m_per_s": 6.16, "resistivity_times_mean_free_path_1e-16_ohm_m2": 18.9, "lowest_plasma_frequency_eV": 1.62, "highest_plasma_frequency_eV": 5.0, "resistivity_times_mean_free_path_along_best_axis_1e-16_ohm_m2": 13.3, "resistivity_times_mean_free_path_along_worst_axis_1e-16_ohm_m2": 118}, "ground_state": {"method": "r²SCAN+rVV10", "program": "dft", "energy_above_hull_meV_per_atom": 15, "magnetic_order": "none"}, "notes_on_the_results": {"notes": ["The plasma frequency is 5.00 eV in the ab plane and 1.62 along c, with a root mean square of 4.19. On their own k-mesh, these sums have 0.28 states per eV and atom at the Fermi level.", "The resistivity times λ is 13.3 × 10⁻¹⁶ Ω m² in the ab plane and 118 along c, with a harmonic mean of 18.9.", "The remaining notes are on the crystal's structure and ground state.", "The crystal lies 15 meV per atom above another structure of this formula, one from our own calculations in space group P3m1."]}, "run_times": {"this_property": ["r²SCAN+rVV10 single point with band energies, 2 runs (5 atoms, 675 k-points): 12 s (bands at 111 k-points) and 17 s (bands at 264 k-points) on 4 vCPUs (AMD EPYC).", "r²SCAN+rVV10 single point with band energies, 3 runs (5 atoms, 675 k-points): from 6 s (bands at 320 k-points) to 8 s (bands at 765 k-points) on 16 vCPUs (AMD EPYC), summing to 21 s.", "BoltzTraP2, band interpolation and Boltzmann transport, 3 runs (5 atoms, 3 bands): from 6 s (111 irreducible k-points) to 10 s (765 irreducible k-points) on 4 vCPUs (AMD EPYC), summing to 22 s.", "Together these used 9.0 vCPU-minutes."]}}